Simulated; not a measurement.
{"formula": "Mg5TeSe4", "space_group": "I-4m2", "property": "barrier to an ion's migration", "of": {"ion": "Mg", "charge": 2, "mechanism": "vacancy", "path": "the easiest"}, "method": {"name": "r²SCAN+rVV10 in a supercell, on paths from nudged elastic bands in the learned potential PET-MAD", "program": "The DFT code, with UPET 0.3.1 and ASE 3.30 for the paths", "known_error": "For doubly charged ions in crystals without moments we have compared only four barriers with measurements, which plain r²SCAN missed by 0.1 to 0.3 eV, three of them too low."}, "notes": ["The barrier is the least energy, above the lowest form of one isolated vacancy, at which the hops that were found join into an endless path. The energy to make the vacancy, its binding to other defects, and zero-point motion are left out.", "The supercell has 90 atoms and repeats every 12.8 Å, with the crystal's lattice held. The vacancy is made by removing Mg²⁺, against a uniform background charge, so no polaron goes with it.", "The potential's own figures and the size corrections come from structures that the learned potential PET-MAD relaxed and DFT didn't. The potential was trained on r²SCAN, and has no notion of charge.", "Each energy has its own size correction, for the strain between the defect and its periodic copies, which the potential finds in a cell of 180 atoms. By a sum over point charges, the charge's interaction with its copies makes the barrier too high by about 0.6 eV divided by the static permittivity, which wasn't calculated.", "An element's sites are numbered in the order in which the structure lists them.", "The search follows a limited number of forms and hops, and can miss a lower path.", "Fixed settings of the search for hops, unless a run says otherwise: BFGS relaxes the defect's forms to 0.015 eV/Å or for 150 steps, whichever comes first. Each hop is first relaxed halfway along, in up to 5 of the roomiest ways past the atoms in between. Only hops that may bear on a barrier, and a few more, get a band, by one of those ways. Another way gets one only if its middle lies below that band's top, so a lower way can be missed. A band starts with 5 to 9 images between its ends, and has springs of 1 eV/Å² and the improved tangent. FIRE moves it to 0.3 eV/Å or for 25 steps, and then, with its top image climbing and looser limits for the others, to 0.04 eV/Å or for 80 steps. A band that passes a resting place is split there. A top image that hasn't settled is then moved on its own, by BFGS. A hop is given up if its ends relax to other places, if over 0.12 eV/Å is left on its top image, or if an atom jumps over 2.2 Å between images. In a larger cell BFGS relaxes each form and saddle to 0.01 eV/Å or for 110 steps, with a saddle kept from moving along its unstable mode, or along its band if none is found. It counts as lost there if its fastest atom's distance to one of its 4 nearest neighbours changes by over 0.3 Å. Any band still running 120 minutes into the search is stopped, and so is any relaxation at 180 minutes.", "Fixed settings of the denser bands in PET-MAD: up to 12 hops that still have no saddle, and may decide the easiest path or the barrier that was asked for, get such bands from two starts, and keep the lower. Those have 7 to 35 images between their ends, whatever number the run has set, and springs of 5 eV/Å². FIRE moves them whole for up to 250 steps, and only then do their top images climb, by BFGS. They are given up 220 minutes into the search, and in this potential the search's other two limits on time are 180 minutes longer than usual.", "Fixed settings of DFT's correction of a hop: it takes up to 10 quasi-Newton steps, which start from the potential's force constants and move no atom over 0.2 Å. They end once the next is predicted to change the energy by under 0.02 eV, or 0.06 after the last that is allowed, and that change is added. A saddle whose first forces reach 0.15 eV/Å (rms) is also tested by a step off it, if any step is left.", "The values leave out spin–orbit coupling.", "The remaining notes are on the crystal's structure and ground state.", "The gap in r²SCAN+rVV10 is typically 20 to 30% too narrow, by our tests."], "values": {"barrier_eV": 0.42, "path_crosses_the_crystal": "along a, or along a like direction in a separate row", "hops_calculated_in_DFT": [{"between": "Mg2 and Mg2", "length_Å": 4.27, "direction": "along a", "saddle_above_the_lowest_form_eV": 0.42}], "neighbours_of_the_moving_ion": {"at_the_limiting_saddle": "1 Se at 2.45 Å and 2 Te at 2.77 Å", "nearest_other_atom_there": "Te at 3.57 Å", "nearest_Se_there_had_they_not_moved": "2.18 Å", "nearest_Se_when_it_is_on_its_lattice_site": "2 at 2.58 Å"}, "size_correction_in_the_barrier_eV": -0.1, "by_the_learned_potential_alone": {"barrier_eV": 0.58, "energies_along_the_limiting_hop_without_size_correction_eV": [0.0, 0.13, 0.54, 0.69, 0.68, 0.67, 0.68, 0.68, 0.53, 0.16, 0.0], "limiting_hop_bows_by_Å": 0.9}}, "structure": {"cell": {"a": 4.274, "c": 29.988}, "sites": [["Mg", "2a", 0, 0, 0], ["Mg", "4e", 0, 0, 0.1925], ["Mg", "4e", 0, 0, 0.4041], ["Te", "2c", 0, 0.5, 0.25], ["Se", "4f", 0, 0.5, 0.048], ["Se", "4f", 0, 0.5, 0.6441]], "relaxed_in": "r²SCAN+rVV10", "starting_structure": "a calculated one, made by putting other elements into a structure from the Materials Project or the Crystallography Open Database and relaxing it with the learned potential PET-OMat"}, "ground_state": {"method": "r²SCAN+rVV10", "program": "dft", "energy_above_hull_meV_per_atom": 30, "magnetic_order": "none"}, "notes_on_the_results": {"notes": ["As the potential relaxes it, without DFT, the vacancy is lowest at Mg2. It is 0.34 eV higher at Mg3 and 0.36 eV higher at Mg1.", "On the potential's vacancy and saddle, r²SCAN+rVV10 found forces of 0.07 eV/Å (rms). Relaxing them in r²SCAN+rVV10 moved atoms by up to 0.20 Å. That took 1 step for the vacancy and 1 step for the saddle.", "Of 13 candidate hops, the potential has a finished band for 9. With no correction for the cell's size, it has the limiting hop's top at 0.69 eV. The lowest hops that this calculation left to the potential are one from Mg2 to Mg2, of 4.27 Å along a, with its top at 0.81 eV; one from Mg2 to Mg2, of 4.58 Å, at 0.85 eV; one from Mg2 to Mg3, of 4.19 Å, at 0.99 eV. Those with no finished band include one from Mg3 to Mg3, of 4.27 Å along a, whose roughly relaxed middle lies at 1.49 eV.", "By the potential alone, on structures that it relaxed and with its size corrections, joining hops into one network in the ab plane takes 0.14 eV more than its own easiest path.", "Joining hops into one network in all three directions takes 0.86 eV without a size correction, by a calculation that rests partly on structures which only the potential relaxed.", "In the supercell the potential has 0.69 eV for the saddle that limits its own easiest path, and on the same structures, with no atom moved, a second potential, PET-OMat, has 0.51 eV."]}, "run_times": {"this_property": ["The learned potential PET-MAD, relaxations and nudged elastic bands for a vacancy's hops, then single points of the smaller cell in PET-OMat (89 atoms, at least 9 paths, minima and saddles relaxed again with 179 atoms): 14 min on 16 vCPUs (AMD EPYC).", "The learned potential PET-MAD, finite-difference Hessian to precondition DFT's steps, 2 runs (89 atoms): 63 to 66 s each on 4 vCPUs (AMD EPYC).", "r²SCAN+rVV10 single point, 4 runs (89 atoms, 1 k-point, charged cell): 18 to 32 s each on 16 vCPUs (Intel Xeon), summing to 99 s.", "Together these used 4.3 vCPU-hours."]}}